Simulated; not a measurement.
{"molecule": "Fe(PF3)2", "what": "How bis(trifluorophosphine)iron ionises, takes up an electron and breaks into ions, in the gas", "formula": "F6FeP2", "ligands": {"PF3": "trifluorophosphine"}, "about": "Each species is calculated as one molecule in vacuum, in its lowest form found. Molecules are chosen to fill series, and some have never been made.", "series": ["The ions of M(PF3)2, in the gas", "The ions of FeL2 (L neutral), in the gas", "The ions of Fe(PF3)ₙ, in the gas", "Ions by the loss of PF3 from M(PF3)2, in the gas", "Ions by the loss of L from FeL2 (L neutral), in the gas", "Ions by the loss of PF3 from Fe(PF3)ₙ, in the gas"], "method": {"program": "PySCF 2.15.1, with density fitting. Our own code converges most of its orbitals, by direct minimisation, moves the atoms, and does some of its sums in a faster order.", "structures": "Relaxed in ωB97X-D3(BJ) and def2-TZVP (def2-SVP on C and H past 12 atoms), with core potentials beyond Kr, and with diffuse s and p functions for an anion. Differences of its forces gave the harmonic vibrations. Hirshfeld's charges and spins rest on spherical, spin-restricted Hartree–Fock atoms in their ground configurations, with fractional fillings.", "search": "A neutral's shapes, conformers and spins were searched with the learned potential OrbMol-v2, and then with DFT. Each ion was relaxed in its likely spins, first in def2-SVP, from the neutral's structure, from forms that the potential proposed and, with up to 8 atoms, from stretched and bent ones. It's the lowest form that any start reached, even if its bonds changed. Other isomers weren't searched for, and may lie lower. For Fe(PF3), a low form with other bonds that the search had passed over was then tried in ωB97M-V. Whatever its spin, such a further form is given only if, with the shared terms, it's over 0.05 eV below the first in ωB97M-V, and below it in another functional too.", "energies": "Differences of single points on those structures, with all electrons and scalar relativity (X2C), in x2c-TZVPPall with diffuse s, p and d functions (on H, x2c-TZVPall with a diffuse s). Each electronic state is the lowest found in ωB97X-D3(BJ), and the other methods start from it. Open shells are unrestricted, and so is a singlet where that was found to lower it. The main method is ωB97M-V, whose VV10 term is added after convergence, and B2GP-PLYP is a double hybrid. Each species has the spin that is lowest in ωB97M-V, unless all three other functionals put another lower. PBE0, and r²SCAN more so, tend to spread a hole or an extra electron too widely, which makes such ions too stable. An anion counts only if it holds its electron, in ωB97M-V and at its own structure, since the energy of one that doesn't depends on the basis.", "shared_terms": "Every method's value includes the same spin–orbit shift, from two-component X2C with Boettger's screening, in a split-valence basis, with 30% exact and 70% non-collinear Slater exchange, whose spin part is scaled where a transition metal's spin would otherwise change. In tests that scaling itself lowered a state by up to 0.14 eV (2% of an ionisation energy), and which states had it isn't recorded. The shift can also miss much of a degenerate level's lowering, which matters most in small radicals of heavy metals. Adiabatic values and thresholds are for 0 K, with the same unscaled zero-point energies. Vertical ones have none. An affinity is positive where the anion lies below the neutral.", "neutrals_whose_search_was_refined_in_PBE0-D3(BJ)_in_dft": ["Fe(PF3)2", "PF3"]}, "checks_against_measurements": ["On 24 measured vertical ionisation energies of transition metals' compounds (d⁰ and d¹⁰ halides and oxides, metallocenes and two carbonyls), ωB97M-V is off by a mean of 0.22 eV (2.3%), which passes the limit of 5% that was set beforehand, as do its trends. It had no case like this one, so this counts as unchecked.", "On 23 measured adiabatic ionisation energies of transition metals' compounds (small oxides, carbonyls, Cp compounds and three monofluorides), ωB97M-V is off by a mean of 0.22 eV (2.9%), which passes the limit of 5% that was set beforehand, as do its trends. It had no case like this one, so this counts as unchecked.", "On 36 measured adiabatic electron affinities of transition metals' compounds (mostly oxides and carbonyls, with only two halides), ωB97M-V is off by a mean of 0.20 eV (9.8%), which passes the limit of 12% that was set beforehand, as do its trends. It had no case like this one, so this counts as unchecked.", "On 14 measured vertical detachment energies (two thirds of them of metal halides' closed-shell anions), ωB97M-V is off by a mean of 0.13 eV (2.7%), but that is too few to judge. It gave no value for 1 more. Its mean signed error is -2.0%, and its largest is 0.22 eV. Its differences between related molecules are 17% off, and 5 of the 5 that are clearly not zero have the right sign. The other methods' mean errors are PBE0-D3(BJ) 11.1% on 14, r²SCAN-D4 15.0% on 14, B2GP-PLYP-D3(BJ) 5.4% on 14, CCSD(T) 1.2% on 14.", "On 16 measured thresholds of dissociative ionisation (of halomethanes, three hydrides and three carbonyls), ωB97M-V is off by a mean of 0.25 eV (2.1%), which passes the limit of 3% that was set beforehand, as do its trends. It had no case like this one, so this counts as unchecked.", "Vertical affinities and the other thresholds have no check of their own."], "check_of_the_search": "120 of these molecules, of up to 25 atoms, were drawn at random and calculated again from other starts, with twice the search. Of 63 main-group ones, 59 kept their ionisation energies and adiabatic affinity within 0.05 eV (about 0.5% of an ionisation energy), and in 1 a value changed by over 0.2 eV or only one search found the ion. Of 57 with a transition metal, 54 kept their ionisation energies and adiabatic affinity within 0.05 eV (about 0.5% of an ionisation energy), and in none a value changed by over 0.2 eV or only one search found the ion.", "check_in_a_second_code": "Psi4 1.11 repeated ωB97M-V's single points for 56 small molecules drawn at random, from its own first guess and with no search for the electronic state. Of 99 adiabatic ionisation energies and affinities, 88 agree within 0.02 eV (about 0.2% of an ionisation energy, or 1% of an affinity), and 9 differ by over 0.1 eV. In 8 of those Psi4's total energies are the higher, as they would be if it stopped in a higher state. The median difference is 0.3 meV. ", "doubts": ["Some of these results are doubtful; see the notes after them."], "ionisation": {"vertical_ionisation_energy": {"eV": {"ωB97M-V": 7.38, "PBE0-D3(BJ)": 7.44, "r²SCAN-D4": 7.77, "B2GP-PLYP-D3(BJ)": 7.42}, "agreement": "They agree on its sign, and span 0.39 eV (5% of ωB97M-V's).", "of_which_eV": {"spin–orbit": 0.0}}, "adiabatic_ionisation_energy": {"eV": {"ωB97M-V": 6.12, "PBE0-D3(BJ)": 6.17, "r²SCAN-D4": 6.71, "B2GP-PLYP-D3(BJ)": 6.11}, "agreement": "They agree on its sign, and span 0.60 eV (10% of ωB97M-V's).", "of_which_eV": {"zero-point": 0.02, "spin–orbit": 0.0}}, "the_ion's_relaxation_from_the_neutral's_structure_in_ωB97M-V_eV": -1.27, "the_orbital_that_is_emptied_in_ωB97M-V": {"percent_on": {"Fe 3d": 83, "P 3p": 9}, "rms_radius_Å": 1.1, "without_that_electron_it_is_a": "quartet"}}, "attachment": {"vertical_electron_affinity": {"eV": {"ωB97M-V": 1.15, "PBE0-D3(BJ)": 1.37, "r²SCAN-D4": 1.47, "B2GP-PLYP-D3(BJ)": 1.01}, "agreement": "They agree on its sign, and span 0.46 eV (40% of ωB97M-V's).", "of_which_eV": {"spin–orbit": 0.0}}, "adiabatic_electron_affinity": {"eV": {"ωB97M-V": 1.41, "PBE0-D3(BJ)": 1.64, "r²SCAN-D4": 1.76, "B2GP-PLYP-D3(BJ)": 1.23}, "agreement": "They agree on its sign, and span 0.53 eV (38% of ωB97M-V's).", "of_which_eV": {"zero-point": 0.03, "spin–orbit": 0.0}}, "anion's_vertical_detachment_energy": {"eV": {"ωB97M-V": 1.64, "PBE0-D3(BJ)": 1.88, "r²SCAN-D4": 1.97, "B2GP-PLYP-D3(BJ)": 1.52}, "agreement": "They agree on its sign, and span 0.45 eV (27% of ωB97M-V's).", "of_which_eV": {"spin–orbit": 0.0}}, "the_ion's_relaxation_from_the_neutral's_structure_in_ωB97M-V_eV": -0.23, "the_extra_electron's_orbital_in_the_relaxed_anion_in_ωB97M-V": {"percent_on": {"Fe 4s": 53, "P 3p": 14, "P 3s": 8, "Fe 3d": 5, "beyond the free atoms' filled and partly filled shells": 17}, "rms_radius_Å": 2.1, "without_that_electron_it_is_a": "triplet"}}, "breaking": {"a_threshold_is": "The least energy that an electron has to bring, for two parts at rest in their lowest forms. An ion can appear later than that, since no barrier or rate of breaking is calculated, and attachment happens only at the molecule's resonances, which aren't calculated either. A negative threshold means that the step gives out energy. To break a bond into neutrals or an ion pair, an electron usually has to excite the molecule first, which can take several eV more than the energy given. Only the breaks that are listed were calculated, and another, such as one within a ligand or the loss of H2 or HX, may need less.", "breaks": [{"parts": [{"species": "Fe(PF3)", "name": "(trifluorophosphine)iron", "spins": {"Fe(PF3)": "quintet", "Fe(PF3)⁺": "quartet", "Fe(PF3)⁻": "quartet"}}, {"species": "PF3", "name": "phosphorus trifluoride", "spins": {"PF3": "singlet", "PF3⁺": "doublet", "PF3⁻": "doublet"}, "in_ωB97M-V_eV": {"adiabatic ionisation energy": 11.4, "adiabatic electron affinity": -0.36}}], "thresholds": [{"bond dissociation energy at 0 K": "Fe(PF3)2 → Fe(PF3) + PF3", "eV": {"PBE0-D3(BJ)": 1.04, "r²SCAN-D4": 1.47, "B2GP-PLYP-D3(BJ)": 1.0}, "of_which_eV": {"zero-point": -0.07, "spin–orbit": 0.0}}, {"dissociative ionisation": "e⁻ + Fe(PF3)2 → Fe(PF3)⁺ + PF3 + 2 e⁻", "eV": {"ωB97M-V": 7.35, "PBE0-D3(BJ)": 7.62, "r²SCAN-D4": 8.33, "B2GP-PLYP-D3(BJ)": 7.52}, "agreement": "They agree on its sign, and span 0.98 eV (13% of ωB97M-V's).", "of_which_eV": {"zero-point": -0.04, "spin–orbit": 0.0}, "dissociation_energy_of_Fe(PF3)2⁺_into_these_in_ωB97M-V_eV": 1.23}, {"dissociative ionisation": "e⁻ + Fe(PF3)2 → Fe(PF3) + PF3⁺ + 2 e⁻", "eV": {"ωB97M-V": 12.46, "PBE0-D3(BJ)": 12.22, "r²SCAN-D4": 12.49, "B2GP-PLYP-D3(BJ)": 12.25}, "agreement": "They agree on its sign, and span 0.27 eV (2% of ωB97M-V's).", "of_which_eV": {"zero-point": -0.04, "spin–orbit": 0.0}, "dissociation_energy_of_Fe(PF3)2⁺_into_these_in_ωB97M-V_eV": 6.34}, {"dissociative attachment": "e⁻ + Fe(PF3)2 → Fe(PF3)⁻ + PF3", "eV": {"ωB97M-V": -0.02, "PBE0-D3(BJ)": 0.12, "r²SCAN-D4": 0.45, "B2GP-PLYP-D3(BJ)": 0.14}, "agreement": "They leave its sign open, as one is within 0.05 eV of zero, and span 0.47 eV.", "of_which_eV": {"zero-point": -0.09, "spin–orbit": 0.0}, "dissociation_energy_of_Fe(PF3)2⁻_into_these_in_ωB97M-V_eV": 1.39}, {"dissociative attachment": "e⁻ + Fe(PF3)2 → Fe(PF3) + PF3⁻", "eV": {"PBE0-D3(BJ)": 1.24, "r²SCAN-D4": 1.64, "B2GP-PLYP-D3(BJ)": 1.34}, "of_which_eV": {"zero-point": -0.15, "spin–orbit": 0.0}, "dissociation_energy_of_Fe(PF3)2⁻_into_these_in_ωB97M-V_eV": 2.84}, {"ion pair": "e⁻ + Fe(PF3)2 → Fe(PF3)⁺ + PF3⁻ + e⁻", "eV": {"ωB97M-V": 7.71, "PBE0-D3(BJ)": 7.82, "r²SCAN-D4": 8.5, "B2GP-PLYP-D3(BJ)": 7.86}, "agreement": "They agree on its sign, and span 0.79 eV (10% of ωB97M-V's).", "of_which_eV": {"zero-point": -0.12, "spin–orbit": 0.0}}]}], "notes": ["In ωB97M-V the lowest dissociative ionisation here is e⁻ + Fe(PF3)2 → Fe(PF3)⁺ + PF3 + 2 e⁻, at 7.35 eV. It's the lowest in the other methods too.", "In ωB97M-V the lowest dissociative attachment here is e⁻ + Fe(PF3)2 → Fe(PF3)⁻ + PF3, at -0.02 eV. It's the lowest in the other methods too."]}, "structures": [{"species": "Fe(PF3)2", "spin": "triplet", "⟨S²⟩_in_ωB97M-V": 2.1, "spins_relaxed": ["singlet", "triplet"], "in_ωB97X-D3(BJ)": {"parts": [{"part": "Fe", "count": 1, "Hirshfeld_charge_e": 0.11, "Hirshfeld_spin": 2.11}, {"part": "PF3", "count": 2, "distances_Å": {"Fe–P": 2.09}, "Hirshfeld_charge_e": -0.06, "Hirshfeld_spin": -0.06}], "angles_degrees": {"P–Fe–P": [97]}, "zero_point_energy_eV": 0.569, "atoms_Å": "Fe 0.000 0.000 0.000; F 2.430 -1.857 -0.751; P 1.831 -0.935 0.375; F 2.127 -1.913 1.582; F 3.093 -0.018 0.576; F -0.332 2.007 -2.561; P 0.591 1.043 -1.712; F 1.137 0.206 -2.927; F 1.809 2.031 -1.583"}}, {"species": "Fe(PF3)2⁺", "spin": "quartet", "⟨S²⟩_in_ωB97M-V": 3.77, "spins_relaxed": ["doublet", "quartet", "sextet"], "starts_relaxed": {"by the learned potential": 32, "by DFT": 6}, "in_ωB97X-D3(BJ)": {"parts": [{"part": "Fe", "count": 1, "Hirshfeld_charge_e": 0.36, "Hirshfeld_spin": 3.0}, {"part": "PF3", "count": 2, "distances_Å": {"Fe–P": 2.302}, "Hirshfeld_charge_e": 0.32, "Hirshfeld_spin": 0.0}], "angles_degrees": {"P–Fe–P": [180]}, "zero_point_energy_eV": 0.588, "atoms_Å": "Fe 0.000 0.000 0.000; F 3.138 0.594 -0.783; P 1.764 0.363 -1.434; F 1.645 1.584 -2.360; F 2.076 -0.762 -2.436; F -1.669 -1.612 2.322; P -1.763 -0.361 1.433; F -3.146 -0.538 0.786; F -2.041 0.740 2.470"}}, {"species": "Fe(PF3)2⁻", "spin": "quartet", "⟨S²⟩_in_ωB97M-V": 4.03, "spins_relaxed": ["doublet", "quartet"], "electronic_energies_of_other_low_spins_over_this_one_eV": {"doublet": {"ωB97M-V": 0.32, "PBE0-D3(BJ)": 0.41, "r²SCAN-D4": 0.32, "B2GP-PLYP-D3(BJ)": 0.29, "note": "This is a mixture of spins (⟨S²⟩ is 1.30 in ωB97M-V), so the pure doublet's gap may differ much."}}, "starts_relaxed": {"by the learned potential": 28, "by DFT": 6}, "in_ωB97X-D3(BJ)": {"parts": [{"part": "Fe", "count": 1, "Hirshfeld_charge_e": -0.38, "Hirshfeld_spin": 3.17}, {"part": "PF3", "count": 2, "distances_Å": {"Fe–P": 2.08}, "Hirshfeld_charge_e": -0.31, "Hirshfeld_spin": -0.08}], "angles_degrees": {"P–Fe–P": [91]}, "zero_point_energy_eV": 0.535, "atoms_Å": "Fe 0.000 0.000 0.000; F 2.524 -1.845 -0.800; P 1.864 -0.875 0.295; F 2.215 -1.869 1.518; F 3.189 0.004 0.512; F -0.214 1.963 -2.605; P 0.699 1.002 -1.684; F 1.308 0.222 -2.948; F 1.894 2.069 -1.597"}}], "notes_on_the_results": {"doubts": ["In the reference determinant of B2GP-PLYP-D3(BJ), Fe(PF3)2 is a mixture of spins (⟨S²⟩ is 2.62, against 2.00 for a pure triplet), which makes B2GP-PLYP-D3(BJ) less sure.", "In the reference determinant of B2GP-PLYP-D3(BJ), Fe(PF3)2⁻ is a mixture of spins (⟨S²⟩ is 4.76, against 3.75 for a pure quartet), which makes B2GP-PLYP-D3(BJ) less sure.", "The methods disagree on the spin of Fe(PF3): the triplet is lower in ωB97M-V, by up to 0.07 eV. The relaxed Fe(PF3) is taken as the quintet in every method.", "The methods disagree on the form of Fe(PF3): another is lower in ωB97M-V, by up to 0.23 eV.", "In the reference determinant of B2GP-PLYP-D3(BJ), Fe(PF3)⁻ is a mixture of spins (⟨S²⟩ is 4.43, against 3.75 for a pure quartet), which makes B2GP-PLYP-D3(BJ) less sure.", "In the reference determinant of B2GP-PLYP-D3(BJ), Fe(PF3)2⁻ at the neutral's structure is a mixture of spins (⟨S²⟩ is 4.79, against 3.75 for a pure quartet), which makes B2GP-PLYP-D3(BJ) less sure.", "In the reference determinant of B2GP-PLYP-D3(BJ), Fe(PF3)2 at the anion's structure is a mixture of spins (⟨S²⟩ is 2.75, against 2.00 for a pure triplet), which makes B2GP-PLYP-D3(BJ) less sure."]}, "run_times": ["ωB97X-D3(BJ) relaxations of a neutral species, with its vibrations, and its single points in four functionals and with spin–orbit coupling, and its ions at that structure, its Hartree–Fock orbitals and its dipole in small fields, in PySCF (9 atoms): 3,038 s on 8 vCPUs (AMD EPYC).", "search over the ions' shapes, conformers and spins, with the learned potential OrbMol-v2, 3 runs (4 to 9 atoms): 19 to 42 s each on 4 vCPUs (AMD EPYC).", "ωB97X-D3(BJ) relaxations of a cation, with its vibrations, and its single points in four functionals and with spin–orbit coupling, in PySCF (9 atoms): 1,782 s on 8 vCPUs (AMD EPYC).", "ωB97X-D3(BJ) relaxations of an anion, with its vibrations, and its single points in four functionals and with spin–orbit coupling, in PySCF (9 atoms): 3,256 s on 8 vCPUs (AMD EPYC).", "search over shapes, conformers and spins, with the learned potential OrbMol-v2 (5 atoms): 32 s on 4 vCPUs (Intel Xeon).", "ωB97X-D3(BJ) relaxations of a neutral species, with its vibrations, and its single points in four functionals and with spin–orbit coupling, and its ions at that structure, its Hartree–Fock orbitals and its dipole in small fields, in PySCF, 3 runs (4 to 5 atoms): 63 to 1,647 s each on 4 vCPUs (AMD EPYC).", "ωB97X-D3(BJ) relaxations of a cation, with its vibrations, and its single points in four functionals and with spin–orbit coupling, in PySCF, 2 runs (4 to 5 atoms): 135 to 705 s each on 4 vCPUs (AMD EPYC).", "ωB97X-D3(BJ) relaxations of an anion, with its vibrations, and its single points in four functionals and with spin–orbit coupling, in PySCF, 2 runs (4 to 5 atoms): 226 to 2,152 s each on 4 vCPUs (AMD EPYC)."]}